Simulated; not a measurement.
{"formula": "C4H5CdClN2O3", "space_group": "P2_1/c", "property": "point defect", "of": {"defect": "C vacancy", "site": ["C", "4e", 0.2621, 0.5681, 0.4491]}, "method": {"name": "r²SCAN+rVV10 supercell at one k-point, searched from several starting structures in PBEsol, corrected for its size, and set against HSE06's band edges", "program": "VASP 6.6.1, with our DFT code for the band edges and the permittivity, and pydefect 0.10.1 for the correction", "known_error": "This sort of defect wasn't checked systematically, but donors' levels deeper than 0.1 eV were 0.4 eV from measured ones on average, and anion vacancies' 0.6 eV; formation energies were 0.5 eV off for Schottky and Frenkel pairs, nearly all in halides, and a like calculation of neutral oxygen vacancies was 0.8 eV off."}, "notes": ["Only the nearest neighbours are listed, so longer bonds may be left out.", "The remaining notes are on the crystal's structure and ground state.", "The gap in r²SCAN+rVV10 is typically 20 to 30% too narrow, by our tests."], "caution": "Some of these results are doubtful; see the notes after them.", "structure": {"cell": {"a": 6.837, "b": 10.279, "c": 10.858, "beta": 112.74}, "sites": [["Cd", "4e", 0.186, 0.141, 0.4989], ["C", "4e", 0.2248, 0.1442, 0.2106], ["C", "4e", 0.2422, 0.0725, 0.0972], ["C", "4e", 0.2621, 0.5681, 0.4491], ["C", "4e", 0.2745, 0.5597, 0.5791], ["O", "4e", 0.192, 0.235, 0.6984], ["O", "4e", 0.2396, 0.0781, 0.3123], ["O", "4e", 0.4421, 0.6442, 0.9096], ["N", "4e", 0.2129, 0.1391, 0.9856], ["N", "4e", 0.2247, 0.0529, 0.8979], ["H", "4e", 0.2107, 0.0869, 0.8066], ["H", "4e", 0.2784, 0.6489, 0.3903], ["H", "4e", 0.3006, 0.6384, 0.6492], ["H", "4e", 0.3726, 0.5651, 0.8606], ["H", "4e", 0.3931, 0.6467, 0.9827], ["Cl", "4e", 0.2178, 0.589, 0.1139]], "relaxed_in": "r²SCAN+rVV10", "starting_structure": "a measured one from the Crystallography Open Database"}, "values": {"stable_charges": null, "transition_levels": null, "formation_energy_with_fermi_level_at_valence_band_top_eV": null, "formation_energy_with_fermi_level_in_mid_gap_eV": null}, "ground_state": {"method": "r²SCAN+rVV10", "program": "our DFT code", "energy_above_hull_meV_per_atom": 164, "magnetic_order": "none"}, "notes_on_the_results": {"notes": ["Charges from +4 to −2 were calculated, in a supercell of 128 atoms whose images lie 10.9 Å apart. There, at one k-point, VASP relaxed 18 defect structures with PBEsol, and then, with r²SCAN+rVV10, the best at each charge that the defect held. A relaxation stops, often at its first step in the second functional, once it is predicted to gain under 4 meV more in the first or 8 meV in the second, and that gain is counted. One that runs out of steps may have up to 50 meV left. The size correction (after Kumagai and Oba) uses a static permittivity of 4.3 to 6.3 by axis. Of three sites it is on the one that is lowest at a charge of 0, by 0.64 and 1.96 eV in PBEsol. Its other charges were started only there, and on another site its levels may differ. Of the four sites that C has, only three were calculated.", "The band edges are HSE06's, by our DFT code, 5.3 eV apart. Aligned by the mean electrostatic potential, HSE06's valence-band top lies 0.44 eV below r²SCAN+rVV10's, and its conduction-band bottom 0.47 eV above r²SCAN+rVV10's, whose gap is 4.44 eV with the supercell's settings. Unless it is said below, a deep level stays put while those edges move, so its depth changes by that edge's shift.", "The defect's levels aren't settled, since at a charge of +3, +2, +1 and −2 a run didn't finish or didn't settle.", "The study goes on without counting those runs of the defect, so none of the numbers below is settled. As the Fermi level rises through the gap, the defect's charge goes from +2 to +1, then 0, then −1. (+2/+1) lies 1.10 eV above the valence-band top and 4.25 eV below the conduction-band bottom. (+1/0) lies 1.20 eV above the valence-band top and 4.15 eV below the conduction-band bottom. (0/−1) lies 3.90 eV above the valence-band top and 1.45 eV below the conduction-band bottom.", "At a charge of 0, one H atom nearby moves 1.4 Å, into the empty site, and then has 1 C at 1.09 Å. At a charge of −1, with one unpaired electron and 70% of the atoms' spin on one N and one C, one H atom nearby moves 1.6 Å, into the empty site, and then has 1 C at 1.08 Å. At a charge of +1, with one unpaired electron and 58% of the atoms' spin on one N, one H atom nearby moves 1.3 Å, into the empty site, and then has 1 C at 1.09 Å, while one other H atom moves 1.1 Å away from the site. At a charge of +2, one H atom nearby moves 2.0 Å, into the empty site, and then has 1 C at 1.09 Å, while 3 other H atoms move 1.2 to 1.4 Å away from the site.", "Formation energy, not settled: 1.94 eV with the Fermi level in mid-gap (−0.36 eV at the valence-band top and 0.49 eV at the conduction-band bottom), under the conditions of growth that favour the defect most, with a chemical potential, counted from the element at 0 K, of 0.00 eV for C, in equilibrium with elemental C, solid CdCO₃ from the Materials Project and solid NH₄Cl from the Materials Project. By these energies the crystal can't form from Cl₂, H₂, N₂ and O₂ at 1000 K and 1 bar (−1.20 eV for Cl, −0.71 eV for H, −1.03 eV for N and −1.10 eV for O), so, of the growths that its competing phases allow, the one that needs the least of those gases is taken, whether or not it is the best. Where the energy is below zero, the defect would form until it had moved the Fermi level. These energies put the crystal 163 meV per atom above its competing phases, so the chemical potentials are those at which those phases coexist.", "At a charge of −1 the defect can capture a hole from the valence-band top, which frees 3.90 eV. Its luminescence isn't settled, since its levels aren't, so these numbers are only for information. The atoms then move, by 3.1 amu^½ Å in mass-weighted distance, and give 0.76 eV to phonons, so the emission peaks at 3.13 eV. Of that relaxation, 0.29 eV is the correction for the cell's size, mostly for the ions' polarisation beyond it. The motion and its forces are only those within the cell. By the forces that set off that motion, the phonons' mean energy is 136 meV, and so the Huang–Rhys factor is 5.6. That makes the band 0.76 eV wide at half its height in the cold, and 0.76 eV at 300 K. The two states' parabolas cross 3.2 eV up, which is the classical barrier to capture without light. Any error in HSE06's gap passes into these energies.", "At a charge of +3, +2, +1 and −2 at least one starting structure didn't settle, or rearranged the whole cell, and is left out."]}, "run_times": {"this_property": ["Our DFT code, r²SCAN single point, 2 runs (64 atoms): 12 s (20 k-points) and 26 s (60 k-points) on 16 vCPUs (Intel Xeon).", "Our DFT code, r²SCAN single point with band energies, 4 runs (64 atoms): from 22 s (20 k-points, bands at 20 k-points) to 1.9 min (20 k-points, bands at 47 k-points) on 16 vCPUs (Intel Xeon), summing to 3.4 min.", "Our DFT code, HSE06 single point with band energies (64 atoms, 12 k-points, bands at 6 k-points): 8.3 min on 32 vCPUs (Intel Xeon).", "Our DFT code, r²SCAN DFPT Γ-point phonons, permittivity and Born charges with their ground state (64 atoms, 20 k-points): 1.9 h on 16 vCPUs (AMD EPYC).", "pydefect, finite-size charge corrections, 20 runs: 2 to 3 s each on 4 vCPUs, summing to 51 s.", "Its runs, timed or not, include those on the perfect crystal, and any on an element, but not those behind its hull of competing phases."]}}